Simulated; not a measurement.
{"fragment": "MoF6", "formula": "MoF6", "covered_by": "Si*, 12 in the cell, or 10.7 a nm²", "face": "Mo(110)", "about": "Part of a network of reactions for the thermal atomic layer deposition of Mo on itself. The slab was cut from the crystal at rev-vdW-DF2's lattice (a = 3.149 Å), and is 6.7 Å thick, with its lowest 50% of atoms held. In rev-vdW-DF2's tests of this slab with Cl, CO and an adatom, a finer k-mesh than the energies' moved an energy of adsorption by up to 0.03 eV (1.5%), a wider cell (where the site was the same) by 0.02 eV (0.8%), and more held layers by 0.02 eV (0.9%), where the percentages are of those energies' mean size. ", "method": "Plane-wave PAW DFT in our DFT code. rev-vdW-DF2 made the structures and vibrations, from starts that learned potentials proposed, and r²SCAN+rVV10, optB88-vdW and RPBE are single points on those structures. optB88-vdW is close kin to rev-vdW-DF2, so their agreement shows little. RPBE has no dispersion, so it binds large fragments too weakly, to the slab and to each other. A star marks what is adsorbed. Energies are electronic, with no zero-point energy unless they say so. PET-MAD ran with D3 dispersion. The slab is Mo64, with its lowest 32 atoms held, in a cell of 1.12 nm² by 27.5 Å, with a dipole correction. Its k-mesh is 2×2 shifted for structures and 3×3 for energies, which are extrapolated from a Gaussian smearing of 0.2 eV. Each energy had a search for lower electronic states. rev-vdW-DF2's also tested for a magnet, and the other methods have spin only where it found one. In a bond or a structure the slab's atoms are marked (s) and the layer's (l), and z is from the slab's highest atom under the layer alone. Atoms count as bonded within 1.22 times the sum of their covalent radii plus 0.1 Å, and hollows of different stacking aren't told apart. Wavenumbers are with the slab held still, so by the reduced mass the stretch of a bond to one of its atoms is too low, by up to about half where that atom is much the lighter. The layer is held still too, so the stretch of a heavy atom's bond to one of its light atoms can be several times too low. The layer serves as the surface. Its atoms stay near their places in the lowest arrangement found in which all touch the slab, and none of the slab's moves by over about 1.8 Å. Each energy is taken against that layer alone. Whatever the equation names is added to the whole layer. Whether such a layer would form, or last at a process's temperature, isn't tested here.", "the_layer_alone_in_rev-vdW-DF2": {"copies_by_their_bonds": {"Si to 4 Mo": 8, "Si to 3 Mo": 4}, "contacts_of_bonding_length_between_copies": {"Si–Si": 12}}, "known_errors": ["Against 9 binding energies of H, O and small molecules on Ru, Rh and Ir, derived from measurements, the mean absolute error was 0.33 eV (29% of the mean size) in rev-vdW-DF2, 0.49 (43%) in r²SCAN+rVV10, 0.33 (29%) in optB88-vdW and 0.29 (25%) in RPBE. In rev-vdW-DF2, all of them were too strong. RPBE's error is mostly that of NH₃ and two alkanes, which it binds too weakly or not at all. In rev-vdW-DF2, 7 differences between them of over 0.2 eV (0.61 on average) were 25% off, and 100% had the right sign. So rev-vdW-DF2 missed our pass mark (0.2 eV and 25%, with differences under 50% off and 85% right in sign). Trends between faces are barely tested. No measured case had a halogen, a precursor or a large ligand, or was on Mo or a compound.", "In all 26 whole reactions that were checked against tabulated enthalpies (of metal halides, carbonyls and RuO₄), all four methods put the way from the gaseous precursor to the film too far uphill, by a mean 1.6 to 1.9 eV a molecule (47% to 57% of the mean size). Their spread doesn't show this error, and how it's shared among the steps is unknown.", "That check is of clean faces. Among spectators only two values were checked, water's binding among O on Ru and CO's barrier to burning among O on Rh (with 0.44 of a layer, against the measured 0.5), and the mean absolute error was 0.18 eV (20% of the mean size) in rev-vdW-DF2, 0.33 (37%) in r²SCAN+rVV10, 0.18 (21%) in optB88-vdW and 0.27 (30%) in RPBE. These are too few for a pass.", "A lower arrangement may exist. A fragment that is no step's reactant has seldom had such a start.", "Of 161 random states and tops on covered faces, a search twice as long from another seed found one lower by over 0.1 eV for 29 (18%), by 1.12 eV at most, and only a higher one for 25. It found one for 1 of the 2 that had none.", "In 14 random cases with no spin in the narrower cells, VASP's r²SCAN+rVV10 gave the saddles' heights over their two ends within 0.008 eV of this program's on average (1.0% of their mean size), and 0.04 eV at worst."], "search": "The learned potential PET-MAD relaxed 112 starts, and then 96 changes to the lowest. The starts brought the free molecule down onto the layer, so a lower form may lie behind a barrier. Another learned potential relaxed the lowest again, with more starts. DFT relaxed 5 of the proposed structures.", "reaction": "MoF6(g) → MoF6*", "its_energy_eV": {"covered": {"rev-vdW-DF2": -1.89, "r²SCAN+rVV10": -2.77, "optB88-vdW": -2.09, "RPBE": -1.24, "range": "1.53 eV, 77% of their mean size (0.88 eV without RPBE)", "signs": "agree"}, "clean": {"rev-vdW-DF2": -2.59, "r²SCAN+rVV10": -3.37, "optB88-vdW": -2.81, "RPBE": -1.46}}, "rise_from_the_clean_face_eV": {"rev-vdW-DF2": 0.7, "r²SCAN+rVV10": 0.61, "optB88-vdW": 0.72, "RPBE": 0.22, "range": "0.50 eV, 89% of their mean size (0.11 eV without RPBE)", "signs": "agree"}, "in_rev-vdW-DF2": {"bonded": "F to 1 Si (×2)", "bonded_on_the_clean_face": "Mo to 2 Mo; F to 1 Mo (×4)", "bonds_to_the_slab_Å": {"F2–Si(l)": [1.68], "F3–Si(l)": [1.68]}, "own_bonds_Å": {"Mo1–F2": 2.31, "Mo1–F3": 2.31, "Mo1–F4": 1.86, "Mo1–F5": 1.88, "Mo1–F6": 1.86, "Mo1–F7": 1.86}, "bader_charge_e": -1.59, "bader_charges_e": {"Mo1": 2.49, "F2": -0.87, "F3": -0.87, "F4": -0.56, "F5": -0.62, "F6": -0.58, "F7": -0.56}, "work_function_eV": {"the_layer_alone": 5.19, "with_it": 5.74}, "moment_of_the_cell_μB": 1.7, "structure_Å": "Mo1 0.00 0.00 4.96; F2 1.38 1.02 3.42; F3 -0.50 -1.64 3.42; F4 -1.15 -0.85 6.15; F5 -1.21 0.86 3.82; F6 1.52 -1.07 5.02; F7 0.41 1.37 6.15; Si(l) 1.29 1.13 1.75; Si(l) -0.64 -1.59 1.75"}, "doubts": ["Some of these results are doubtful; see the notes after them."], "notes_on_the_results": {"doubts": ["MoF6* moves an atom of the slab or the layer by 1.03 Å, so it doesn't simply lie on the face as that was cut."]}, "run_times": ["a search for a fragment's layers with the learned potential PET-MAD (89 atoms): 1,412 s on 16 vCPUs (AMD EPYC).", "anneals by molecular dynamics, and relaxations with a learned potential, and not DFT (76 atoms): 113 s on one shared H100.", "relaxations with a learned potential, and not DFT, 2 runs (76 to 83 atoms): 1 to 25 s each on one shared H100.", "rev-vdW-DF2 relaxation of a slab in our DFT code, 10 runs (76 to 83 atoms): 47 to 398 s each on 16 vCPUs (AMD EPYC).", "rev-vdW-DF2 single point on a slab in our DFT code, with a search for lower electronic states, 4 runs (76 to 83 atoms): 39 to 578 s each on 16 vCPUs (AMD EPYC, Intel Xeon).", "a search for a fragment's poses with the learned potential PET-MAD (83 atoms): 603 s on 16 vCPUs (AMD EPYC).", "r²SCAN+rVV10 single point on a slab in our DFT code, with a search for lower electronic states, 2 runs (76 to 83 atoms): 149 to 663 s each on 16 vCPUs (AMD EPYC, Intel Xeon).", "optB88-vdW single point on a slab in our DFT code, with a search for lower electronic states, 2 runs (76 to 83 atoms): 47 to 310 s each on 16 vCPUs (AMD EPYC).", "RPBE single point on a slab in our DFT code, with a search for lower electronic states, 2 runs (76 to 83 atoms): 33 to 508 s each on 16 vCPUs (AMD EPYC, Intel Xeon).", "rev-vdW-DF2 force constants of an adsorbate by finite differences in our DFT code, 2 runs (83 atoms): 565 to 861 s each on 16 vCPUs (AMD EPYC)."]}